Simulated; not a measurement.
{"formula": "TiAsTe", "space_group": "Immm", "property": "surface energy and work function", "of": {"face": "(0 0 1)", "termination": "Te, with Ti at 2.21 Å beneath it as cut"}, "method": {"name": "r²SCAN on a slab", "program": "dft", "known_error": "In our r²SCAN tests, work functions were 0.2 eV too low on average and up to 0.7 (37 faces of 16 crystals), and five elements' mean surface energies within 21% of measurement; compounds' are untested."}, "notes": ["The surface stress is rough: in our test on one face of a metal, it went from 0.8 to 1.9 N/m with the mesh and the thickness.", "The cut isn't flat, but goes round some atoms.", "The cut breaks 21.1 Ti–Te (2.89 Å) bonds per nm², besides 21.1 Te–Te (3.35 Å) contacts, for the two new faces together.", "The slab is bare and stoichiometric. A learned potential (PET-OMat) chose its cut and starting positions, from which r²SCAN relaxed it. A reconstruction may have been missed, and no other thickness was tried.", "The values leave out spin–orbit coupling."], "caution": "Some of these results are doubtful; see the notes after them.", "values": {"surface_energy_J_per_m2": 0.96, "work_function_eV": 5.05, "tensile_surface_stress_averaged_over_directions_N_per_m": 0.5, "outer_atoms_move_out_from_slab_middle_A": {"Te": {"least": -0.97, "greatest": -0.22}}}, "structure": {"cell": {"a": 3.597, "b": 5.266, "c": 12.853}, "sites": [["Ti", "4i", 0, 0, 0.3823], ["As", "4g", 0, 0.2469, 0], ["Te", "4j", 0.5, 0, 0.2107]], "relaxed_in": "r²SCAN", "starting_structure": "a measured one from the Crystallography Open Database", "slab": {"atoms": 24, "thickness_A": 12.9, "surface_cell": {"a": 5.27, "b": 7.19, "gamma": 90.0}}}, "ground_state": {"method": "r²SCAN", "program": "dft", "energy_above_hull_meV_per_atom": 14, "magnetic_order": "none"}, "notes_on_the_results": {"notes": ["Relaxing forms new As–Te bonds of 2.85 Å, and doubles the face's cell.", "It moves Te atoms by up to 1.7 Å, so the values are of a face that has rearranged, and may no longer end as it was cut."]}, "run_times": {"this_property": ["The learned potential PET-OMat, first guess at the structure, which DFT may not use (6 atoms): 11 s on 4 vCPUs (AMD EPYC).", "The learned potential PET-OMat, screening and relaxations of candidate slabs, 3 runs (at most 112 atoms): from 68 s (1 face) to 2.4 min (13 faces) on 16 vCPUs (AMD EPYC), summing to 4.8 min.", "r²SCAN relaxation in a fixed cell, 3 runs (cell with vacuum): from 36 s (18 atoms, 66 k-points, 5 steps) to 14 min (60 atoms, 24 k-points, 15 steps) on 16 vCPUs (AMD EPYC), summing to 19 min.", "r²SCAN single point, 6 runs: from 20 s (6 atoms, 1,792 k-points) to 3.6 min (60 atoms, 48 k-points, cell with vacuum) on 16 vCPUs (AMD EPYC), summing to 9.4 min.", "Together these used 8.9 vCPU-hours.", "These runs were for 3 cuts of its faces together."]}}